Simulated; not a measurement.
{"formula": "CuGaO2", "space_group": "R-3m", "property": "elastic stiffness", "method": {"name": "r²SCAN, from the stresses under strains of about 1% with the atoms relaxed, at 0 K", "program": "dft", "known_error": "In our tests of r²SCAN on semiconductors and insulators without moments, the bulk modulus was typically 6% from the measured one (167 crystals), and the shear modulus 4%, mostly too high (57)."}, "notes": ["The constants are the independent ones, in Voigt's notation, with x along a and y in the plane of a and b.", "The first three moduli are a polycrystal's, as Hill's means of Reuss's and Voigt's bounds, and they give the sound speeds and the Debye temperature. The hydrostatic bulk modulus is a single crystal's, in the limit of zero pressure. The minimum conductivity is Cahill's estimate of what vibrations alone would carry in the same solid fully disordered, at high temperature, and isn't the crystal's.", "An elastically stable crystal can still have unstable vibrations.", "The remaining notes are on the crystal's structure and ground state.", "r²SCAN puts Cu's and Ag's filled d levels too high, so such a compound's gap is typically 0.8 to 1.5 eV too narrow, and can close."], "caution": "Some of these results are doubtful; see the notes after them.", "values": {"bulk_modulus_GPa": 175, "shear_modulus_GPa": 65.9, "young_modulus_GPa": 176, "poisson_ratio": 0.33, "elastically_stable": true, "elastic_constants_GPa": {"C11": 261, "C12": 92.3, "C13": 107, "C33": 516, "C44": 31.8, "C14": 2.6}, "density_g_per_cm3": 6.3, "hydrostatic_bulk_modulus_GPa": 166, "bulk_modulus_bounds_GPa": [166, 183], "shear_modulus_bounds_GPa": [53.4, 78.5], "universal_anisotropy_index": 2.4, "bulk_over_shear_modulus": 2.65, "young_moduli_along_x_y_z_GPa": [218, 218, 452], "linear_compressibilities_along_x_y_z_per_TPa": [2.56, 2.56, 0.88], "longitudinal_sound_speed_km_per_s": 6.46, "transverse_sound_speed_km_per_s": 3.23, "mean_sound_speed_km_per_s": 3.63, "debye_temperature_K": 487, "minimum_lattice_thermal_conductivity_W_per_m_K": 1.5}, "measured": ["The measured bulk modulus is 202 ± 15 GPa, by x-ray diffraction under pressure (quoted by Garg et al., arXiv:1409.3333, 2014).", "Crystals usually soften as they warm, so a modulus that is measured at room temperature tends to lie below the true one at 0 K.", "Measured: bulk modulus 202 GPa (delafossite, powder).", "Measured: density 6.034 g/cm³ (X-ray)."], "structure": {"cell": {"a": 2.966, "c": 17.148}, "sites": [["Cu", "3a", 0, 0, 0], ["Ga", "3b", 0, 0, 0.5], ["O", "6c", 0, 0, 0.1079]], "relaxed_in": "r²SCAN", "starting_structure": "a calculated one from the Materials Project"}, "ground_state": {"method": "r²SCAN", "program": "dft", "energy_above_hull_meV_per_atom": 0, "magnetic_order": "none"}, "notes_on_the_results": {"notes": ["The crystal is so anisotropic that its polycrystal's shear modulus, and what follows from that, is only a rough guide."]}, "run_times": {"this_property": ["r²SCAN relaxation in a fixed cell for the elastic constants, 4 runs (4 atoms, 400 k-points): from 7 s (3 steps) to 29 s (4 steps) on 4 vCPUs, summing to 86 s."]}}